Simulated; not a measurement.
{"formula": "YbMgPd", "space_group": "Pnma", "property": "relaxed structure and formation energy", "method": {"name": "r²SCAN", "program": "dft", "known_error": "On alloys and other crystals with few anions or none in our tests, it missed measured formation enthalpies by 0.05 eV per atom and volumes by 1.5% on average."}, "notes": ["A learned potential took the relaxation's first steps, and DFT finished it. No distortion of lower symmetry was looked for, except any that an order of spins or orbitals brings, so the crystal may be unstable against one.", "The hull is built from a list of measured and predicted phases of these elements, in the same method. Most of those were relaxed by a learned potential and then loosely by DFT, which in a few left the potential's cell as it was.", "In our tests the cohesive energies of 22 transition metals missed by 0.4 eV per atom on average, and a compound carries its elements' errors in proportion.", "The states at the Fermi level are averaged over about 0.1 eV.", "The formation energy is relative to fcc Yb, hcp Mg and fcc Pd (ferromagnetic in r²SCAN, unlike the real metal; the moments lower that metal by about 10 meV per Pd atom).", "r²SCAN binds trivalent Yb too weakly, by about 0.6 eV for each Yb atom beyond its usual error, and divalent YbCl₂ by 0.4, in our tests against measurement. It also puts Yb's filled 4f levels too high, which narrows the gap of a compound of divalent Yb or closes it."], "caution": "Some of these results are doubtful; see the notes after them.", "structure": {"cell": {"a": 7.201, "b": 4.221, "c": 8.493}, "sites": [["Yb", "4c", 0.0344, 0.25, 0.1752], ["Mg", "4c", 0.1379, 0.25, 0.5597], ["Pd", "4c", 0.2613, 0.25, 0.8717]], "relaxed_in": "r²SCAN", "before_relaxation": {"source": "a measured one from the Crystallography Open Database", "space_group": "Pnma", "cell": {"a": 7.294, "b": 4.243, "c": 8.505}, "sites": [["Yb", "4c", 0.0313, 0.25, 0.1748], ["Mg", "4c", 0.1393, 0.25, 0.5612], ["Pd", "4c", 0.2671, 0.25, 0.8729]]}}, "values": {"formation_energy_eV_per_atom": -0.674, "energy_above_hull_meV_per_atom": 0, "cohesive_energy_eV_per_atom": 3.29, "band_gap_eV": 0.0, "states_at_fermi_level_per_eV_per_atom": 0.72, "unenhanced_sommerfeld_coefficient_mJ_per_K2_per_mol_of_atoms": 1.69, "density_g_per_cm3": 7.82, "volume_Å3_per_atom": 21.51, "magnetic_order": "none", "formation_energy_with_spin_orbit_eV_per_atom": -0.684, "band_gap_with_spin_orbit_eV": 0.0, "states_at_fermi_level_with_spin_orbit_per_eV_per_atom": null, "dimensions_of_bonding": 3, "is_polar": false, "nearest_neighbours_Å": {"Mg–Pd": 2.74, "Yb–Pd": 3.02}, "neighbours": {"Yb": "5 Pd (2 at 3.02, 1 at 3.05 and 2 at 3.07 Å), 6 Mg at 3.31 to 3.48 Å and 2 Yb at 3.68 Å", "Mg": "4 Pd (2 at 2.74, 1 at 2.77 and 1 at 2.80 Å), 2 Mg at 3.07 Å and 6 Yb at 3.31 to 3.48 Å [distorted cuboctahedron]", "Pd": "4 Mg (2 at 2.74, 1 at 2.77 and 1 at 2.80 Å) and 5 Yb (2 at 3.02, 1 at 3.05 and 2 at 3.07 Å)"}, "lowest_mixture_of_other_formulas": [{"formula": "Yb2MgPd2", "space_group": "Immm", "share_of_atoms": 0.556, "formation_energy_eV_per_atom": -0.741, "structure_is_by_analogy": true}, {"formula": "YbMg2Pd", "space_group": "Cmcm", "share_of_atoms": 0.444, "formation_energy_eV_per_atom": -0.507, "structure_is_by_analogy": true}], "energy_above_that_mixture_meV_per_atom": -37}, "measured": ["Measured at an unlisted temperature: a = 7.294 Å, b = 4.243 Å and c = 8.505 Å (Kraft et al., Intermetallics 11, 111, 2003; COD 1536953). The relaxed volume is 1.9% smaller. In the measured cell, the relaxed fractional coordinates put every atom within 0.05 Å of its measured place.", "Measured: volume 21.93 Å³/atom (diffraction)."], "notes_on_the_results": {"notes": ["The values with spin–orbit coupling rest on a further run, with no atom moved. All the others leave it out. The states vary steeply with energy near the Fermi level, so their average can be far from the density at that level itself.", "Learned potentials relaxed some other structures of this formula and put them higher, and DFT didn't calculate them, so one may still be lower. The nearest is in space group P-62m, and is estimated to lie about 10 meV per atom higher.", "The relaxed crystal is itself among the listed phases, one from the Materials Project, and the Materials Project or the COD lists a sample in its space group.", "No lower state came from starting with parallel or opposed spins."]}, "run_times": {"relaxation_and_ground_state": ["The learned potential PET-MAD, first guess at the structure, which DFT may not use (12 atoms): 13 s on 4 vCPUs (AMD EPYC).", "r²SCAN single point, 7 runs (12 atoms): from 28 s (144 k-points, light settings) to 5.9 min (144 k-points, spin-polarised, light settings) on 4 vCPUs (AMD EPYC), summing to 21 min.", "r²SCAN single point, 4 runs: from 21 s (12 atoms, 360 k-points) to 96 s (24 atoms, 72 k-points, spin-polarised, light settings) on 16 vCPUs (AMD EPYC), summing to 4.5 min.", "r²SCAN relaxation (12 atoms, 144 k-points, 6 steps): 74 s on 16 vCPUs (AMD EPYC).", "r²SCAN single point with band energies (12 atoms, 168 k-points, bands at 186 k-points): 27 s on 16 vCPUs (AMD EPYC).", "r²SCAN single point with density of states (12 atoms, 72 k-points, 576-point k-mesh for the density of states): 16 s on 16 vCPUs (AMD EPYC).", "r²SCAN+SOC single point with density of states (12 atoms, 72 k-points, 576-point k-mesh for the density of states): 3.4 min on 16 vCPUs (AMD EPYC).", "Together these used 4.0 vCPU-hours."]}}